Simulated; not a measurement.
{"formula": "NiTa2O6", "space_group": "P4_2/mnm", "property": "electric field gradients and quadrupole couplings", "method": {"name": "r²SCAN+U (U = 2.4 eV on Ni)", "program": "our DFT code", "known_error": "In our tests on 74 crystals, none a known magnet or with a U, 83 quadrupole couplings lay typically 10% from the measured ones, but small ones can be far off, and in four salts with nearly degenerate d orbitals Fe's Mössbauer splittings were mostly 1.6 to 3 times too large."}, "notes": ["The gradients are for atoms at rest. Vzz is the tensor's principal value of largest size. A coupling is the size of eQVzz/h, for the isotope's tabulated quadrupole moment Q (Stone, IAEA, INDC(NDS)-0833, 2021). A site's number counts its element's sites in the structure's order.", "Spin–orbit coupling is left out, which can move the gradients at and beside Ta. In our tests it moved some heavy elements' by next to nothing, and Bi's in Bi₂Se₃ by over half.", "The gradient at Ni is less sure than the known error says. In our repeats of gradients over 0.3 × 10²¹ V/m² that passed our other checks, our DFT code's and VASP's sizes differed by over a quarter at 17 of 48 sites of Ni and 12 of 44 of Ir, against 4% of all others.", "The gradients are those of the magnetic state, whose order, uneven filling of the orbitals or slight distortion can give a site a gradient or an asymmetry that the structure's symmetry forbids. Where it makes a site's atoms differ, the largest is given. An NQR line leaves out the hyperfine field of that order, which would split it.", "The remaining notes are on the crystal's structure and ground state.", "In our tests on oxides of divalent Mn or Ni, the gap in r²SCAN with a U was mostly too narrow, by up to 1.8 eV.", "r²SCAN+U can choose the wrong magnetic order, or give one to a crystal that really has none."], "caution": "Some of these results are doubtful; see the notes after them.", "values": {"sites": {"Ni": {"Vzz_1e21_V_per_m2": 0.97, "asymmetry": 0.33, "isotope": "61Ni", "quadrupole_coupling_size_MHz": 3.78, "highest_NQR_line_MHz": 1.93}, "Ta": {"Vzz_1e21_V_per_m2": 8.83, "asymmetry": 0.9, "isotope": "181Ta", "quadrupole_coupling_size_MHz": 677, "highest_NQR_line_MHz": 132}, "O1": {"Vzz_1e21_V_per_m2": 3.21, "asymmetry": 0.53, "Vzz_axis": "at right angles to c (towards a neighbouring Ni)", "isotope": "17O", "quadrupole_coupling_size_MHz": 1.99, "highest_NQR_line_MHz": 0.569}, "O2": {"Vzz_1e21_V_per_m2": -3.35, "asymmetry": 0.86, "Vzz_axis": "at right angles to c", "isotope": "17O", "quadrupole_coupling_size_MHz": 2.07, "highest_NQR_line_MHz": 0.561}}}, "structure": {"cell": {"a": 4.73, "c": 9.114}, "sites": [["Ni", "2a", 0, 0, 0], ["Ta", "4e", 0, 0, 0.3314], ["O", "4f", 0.31, 0.31, 0], ["O", "8j", 0.2971, 0.2971, 0.3255]], "relaxed_in": "r²SCAN+U (U = 2.4 eV on Ni)", "starting_structure": "a measured one from the Crystallography Open Database"}, "ground_state": {"method": "r²SCAN+U", "program": "our DFT code", "energy_above_hull_meV_per_atom": 0, "magnetic_order": "antiferromagnetic"}, "notes_on_the_results": {"notes": ["By Löwdin's projections, O1's p orbital along the axis of Vzz holds 1.64 electrons, and the two across it 1.68 each on average; O2's p orbital along the axis of Vzz holds 1.72 electrons, and the two across it 1.65 each on average. These counts move charge from anions to cations, so they compare only between sites with like neighbours, and to about 0.03 electron. So small an imbalance says little about the gradient.", "Where the asymmetry is near 1, Vzz's sign and axis say little."]}, "run_times": {"this_property": ["Our DFT code, r²SCAN+U single point with electric field gradients (36 atoms, 96 k-points, spin-polarised): 41 s on 16 vCPUs (AMD EPYC).", "Our DFT code, r²SCAN+U single point (36 atoms, 96 k-points, spin-polarised): 44 s on 16 vCPUs (AMD EPYC).", "Together these used 23 vCPU-minutes."]}}